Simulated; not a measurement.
{"formula": "NiAl2S4", "space_group": "Imma", "property": "magnetic ordering temperature, exchange couplings and magnons", "method": {"name": "r²SCAN linear response, with a classical Monte Carlo", "program": "The DFT code and UppASD 6.0.2", "known_error": "On insulators it came within a fifth of the measured ordering temperature for 10 of 16 in our first test, but within a quarter for only 3 of 11 in a second, where it gave 0.5 to 5 times the measured one."}, "notes": ["These values belong to the calculated collinear order, which may well not be the real one, and another order would have others.", "The spins are turned slightly, with all the electrons free to relax, and the energy is mapped on E = −Σ J e·e over pairs of unit vectors, so a positive J favours parallel spins.", "The response is on a k-mesh of 64 points, with 292 empty bands and a smearing of 0.05 eV.", "The model leaves out anisotropy, which can hold a collinear order against a small gain.", "The Curie–Weiss temperature is much rougher than an ordering temperature, and can have the wrong sign where couplings compete.", "A coupling's neighbours are the number of such pairs that an atom of its first site has, on average.", "With the same couplings, quantum spins S would have mean-field and Curie–Weiss temperatures (S + 1)/S times as large as these classical ones.", "For Cr, Mn, Fe and Ni, r²SCAN's couplings are about 1.1 to 1.7 times too strong (judging by Alaei et al., arXiv:2504.15764). Classical spins order too low, which partly hides that in the temperature.", "The remaining notes are on the crystal's structure and ground state.", "r²SCAN can choose the wrong magnetic order, or give one to a crystal that really has none."], "caution": "Some of these results are doubtful; see the notes after them.", "values": {"neel_temperature_K": null, "mean_field_temperature_K": null, "curie_weiss_temperature_K": -192, "model_keeps_the_order": false, "magnon_bandwidth_meV": null, "mean_spins_with_what_they_induce_μB": {"Ni": 1.9}, "chief_couplings": [{"pair": "Ni–Ni", "distance_Å": 4.11, "neighbours": 2, "spins": "opposed", "J_meV": -2.6}, {"pair": "Ni–Ni", "distance_Å": 4.5, "neighbours": 2, "spins": "parallel", "J_meV": 0.32}, {"pair": "Ni–Ni", "distance_Å": 6.96, "neighbours": 2, "spins": "parallel", "J_meV": -9.6}, {"pair": "Ni–Ni", "distance_Å": 6.99, "neighbours": 8, "spins": "opposed", "J_meV": -3.0}, {"pair": "Ni–Ni", "distance_Å": 7.23, "neighbours": 2, "spins": "parallel", "J_meV": -0.41}, {"pair": "Ni–Ni", "distance_Å": 8.29, "neighbours": 4, "spins": "parallel", "J_meV": -0.23}]}, "structure": {"cell": {"a": 6.957, "b": 7.23, "c": 9.727}, "sites": [["Ni", "4e", 0, 0.25, 0.6376], ["Al", "4a", 0, 0, 0], ["Al", "4c", 0.25, 0.25, 0.25], ["S", "8h", 0, 0.0236, 0.2467], ["S", "8i", 0.2345, 0.25, 0.0027]], "relaxed_in": "r²SCAN", "starting_structure": "a guess, made by putting other elements into another crystal's structure, and relaxing or resizing it with learned potentials"}, "ground_state": {"method": "r²SCAN", "program": "dft", "energy_above_hull_meV_per_atom": 28, "magnetic_order": "antiferromagnetic", "kind_of_order_is_decided_in_this_method": false}, "notes_on_the_results": {"notes": ["In this calculation it is an insulator, with a gap of 0.34 eV. That is judged on a k-mesh, between whose points so narrow a gap may close.", "All of one atom's couplings add up to: Ni +9.63 meV. In such a sum each counts as positive where it favours this order. The model fades them out between 7 and 14 Å, and each sum is of the faded ones, though the chief couplings are given whole. In the model, parallel spins lie 30 meV per spin above this order, with the structure held.", "Cooled in UppASD, the model ends in a spiral or canted state, 7.8 meV per spin below this order. That gain is 61.7% of the cooled state's energy. In that state the Ni–Ni pairs at 6.96 Å that are parallel in this order have a mean cosine of −0.71, and the Ni–Ni pairs at 6.99 Å that are opposed in this order have a mean cosine of −0.38.", "In a classical Monte Carlo (UppASD) the cooled state orders at 49 K, against 95 K in mean field. Since that state isn't the collinear order that was calculated, neither of its temperatures is given as a value. Couplings from small turns may not hold so far from the calculated order, so they suggest only that turning some spins would lower it.", "The remaining notes are on the crystal's structure and ground state.", "The crystal's relaxation began in space group Fd-3m with 14 atoms in the primitive cell, and didn't keep that symmetry.", "The magnetic order is undecided, since the states that were compared may fill their orbitals differently.", "Without a U, the gap in r²SCAN of a compound with moments on an open d shell can be several times too narrow."]}, "run_times": {"this_property": ["r²SCAN single point (28 atoms, 36 k-points, spin-polarised, light settings): 9 s on 16 vCPUs (AMD EPYC).", "r²SCAN single point with exchange couplings (28 atoms, 64 k-points, spin-polarised): 7.5 min on 16 vCPUs (AMD EPYC).", "UppASD, classical Heisenberg Monte Carlo temperature scan with the model's ground state (4 spins and 192 couplings per cell, supercells of some thousands of spins): 33 s on 16 vCPUs (Intel Xeon).", "Together these used 2.2 vCPU-hours."]}}